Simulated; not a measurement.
{"formula": "LiMg2RuH7", "space_group": "P6_3/mmc", "property": "point defect", "of": {"defect": "Mg on Li's site"}, "method": {"name": "r²SCAN supercell at one k-point, searched from several starting structures in PBEsol, corrected for its size, and set against HSE06's band edges", "program": "VASP 6.6.1, with our DFT code for the band edges and the permittivity, and pydefect 0.10.1 for the correction"}, "notes": ["Charges from +1 to −1 were calculated, in a supercell of 88 atoms whose images lie 9.4 Å apart. There, at one mean-value k-point, away from Γ, VASP relaxed ten defect structures with PBEsol, and then, with r²SCAN, the best at each charge that the defect held. A relaxation stops, often at its first step in the second functional, once it is predicted to gain under 4 meV more in the first or 8 meV in the second, and that gain is counted. One that runs out of steps may have up to 50 meV left. The size correction (after Kumagai and Oba) uses a static permittivity of 6 to 22 by axis.", "Only the nearest neighbours are listed, so longer bonds may be left out. In such a compound of Ru, HSE06's gap may be too wide as well as too narrow, and the levels' depths err with it. The edges' error also passes into the formation energies of charged states, and of those with a shallow or localised carrier.", "The remaining notes are on the crystal's structure and ground state.", "The gap in r²SCAN is typically 20 to 30% too narrow, by our tests."], "caution": "Some of these results are doubtful; see the notes after them.", "structure": {"cell": {"a": 4.676, "c": 10.605}, "sites": [["Li", "2b", 0, 0, 0.25], ["Mg", "4f", "1/3", "2/3", 0.0755], ["Ru", "2a", 0, 0, 0], ["H", "2c", "1/3", "2/3", 0.25], ["H", "12k", 0.1658, 0.3316, 0.5951]], "relaxed_in": "r²SCAN", "starting_structure": "a measured one, of the deuterated compound, from the Crystallography Open Database"}, "values": {"host_band_gap_eV": 4.54, "stable_charges": [1, 0], "transition_levels": [{"charges": "+1/0", "above_valence_band_eV": 4.5, "below_conduction_band_eV": 0.05, "kind": "shallow donor"}], "formation_energy_with_fermi_level_at_valence_band_top_eV": {"+1": -3.14, "0": 1.36}, "formation_energy_with_fermi_level_in_mid_gap_eV": -0.87, "growth_for_these_energies": {"chemical_potentials_from_elements_at_0_K_eV": {"Mg": 0.0, "Li": -0.5}, "in_equilibrium_with": ["elemental Mg", "solid LiH from the Materials Project", "solid Mg₂RuH₄ from the Materials Project"]}, "opposite_growth": {"chemical_potentials_from_elements_at_0_K_eV": {"Mg": -0.12, "Li": -0.5}, "in_equilibrium_with": ["solid LiH from the Materials Project", "solid Mg₂RuH₄ from the Materials Project", "solid Li₄RuH₆ from the Materials Project"], "adds_to_formation_energy_eV": 0.12}}, "ground_state": {"method": "r²SCAN", "program": "our DFT code", "energy_above_hull_meV_per_atom": 0, "magnetic_order": "none"}, "notes_on_the_results": {"notes": ["Aligned by the mean electrostatic potential, HSE06's valence-band top lies 0.70 eV below r²SCAN's, and its conduction-band bottom 0.34 eV above r²SCAN's, whose gap is 3.51 eV with the supercell's settings. Unless it is said below, a deep level stays put while those edges move, so its depth changes by that edge's shift.", "The level (+1/0) is shallow: no deeper state of its electron was found by a search that began in PBEsol, and a hydrogen-like model with a calculated band mass of 0.78 free-electron masses binds it by roughly 0.049 eV.", "At a charge of +1, it has 9 H at 2.17 to 2.42 Å and 2 Ru at 2.63 Å, where Li had 6 H at 2.12 Å and 2 Ru at 2.65 Å.", "By these energies the crystal can't form from H₂ at 1000 K and 1 bar (−0.71 eV for H), so the growth that needs the least of that gas is taken, whether or not it is the best.", "This method can miss carriers that trap themselves on low-spin Co in its oxides, so it may miss one on Ru here, and a shallow level may in truth be deep. At a charge of −1 the extra electrons spread widely from each of the search's usual starting structures that settled in PBEsol, whose conduction band lies too low. So four distorted starting structures were relaxed again at a k-point where that band lies 0.33 eV higher. None gave a settled structure with those electrons localised in the gap. A DX centre isn't ruled out.", "With the Fermi level less than 3.14 eV above the valence-band top its energy is below zero, so it would form until it had pushed the Fermi level back."], "on_the_method": {"known_error": "This sort of defect wasn't checked systematically, but donors' levels deeper than 0.1 eV were 0.4 eV from measured ones on average, and anion vacancies' 0.6 eV; formation energies were 0.5 eV off for Schottky and Frenkel pairs, nearly all in halides, and a like calculation of neutral oxygen vacancies was 0.8 eV off."}}, "run_times": {"this_property": ["Our DFT code, r²SCAN single point (22 atoms, 75 k-points): 7 s on 4 vCPUs (Intel Xeon).", "Our DFT code, HSE06 single point with band energies (22 atoms, 32 k-points, bands at 1 k-point): 15 s on 16 vCPUs (Intel Xeon).", "Our DFT code, r²SCAN single point with band energies (22 atoms, 108 k-points, bands at 4 k-points): 9 s on 4 vCPUs (Intel Xeon).", "Our DFT code, r²SCAN DFPT Γ-point phonons, permittivity and Born charges with their ground state (22 atoms, 75 k-points, further k-points of its own for the field's response): 27 s on 16 vCPUs (AMD EPYC).", "pydefect, finite-size charge corrections, 9 runs: 3 to 4 s each on 4 vCPUs (AMD EPYC), summing to 31 s.", "Its runs, timed or not, include those on the perfect crystal, and any on an element, but not those behind its hull of competing phases."]}}